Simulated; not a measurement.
{"formula": "Ba2Au3ZnGa4", "space_group": "P-4m2", "property": "optical response and colour of a metal", "method": {"name": "r²SCAN", "program": "dft", "known_error": "In our tests on 21 metals, its reflectance near 633 nm missed the measured one by 4 percentage points in the median, but by 19 to 28 in copper, TiN and AuAl₂, and in an earlier test by 38 in VN."}, "notes": ["The spectrum is that of independent particles, without local fields or spin–orbit coupling. The free electrons' damping isn't calculated, but taken as 0.1 eV. The transitions between bands are smeared by 0.1 eV, and their lifetimes, which would smooth peaks and dips, are left out.", "A reflectance is a flat surface's at normal incidence, and the colour is that of its mirror reflection in daylight. They and ε are means over polarisations. The film is free-standing and has that mean ε, and the sunlight is AM1.5G. The sphere is far smaller than the wavelength, and a value for a range is a mean over photon energy.", "r²SCAN puts the filled d bands of Au too high, so any transitions from them begin too low, in a true metal by some tenths of an eV.", "The lowest plasmon is taken as the first energy at which ε₁ rises through zero with an ε₂ under 2, or under 5 if that zero is sharp. The strongest peak of energy loss can lie far higher. Over 8 eV ε₁ often grazes zero, so the plasmon can be many eV wide, and another zero could have counted. Its energy hasn't been tested against measurement."], "values": {"unscreened_plasma_energy_of_free_electrons_eV": 4.56, "least_unscreened_plasma_energy_over_polarisations_eV": 3.63, "polarisation_of_plasmon_and_onset": "across c", "lowest_plasmon_eV": 11.07, "interband_onset_eV": null, "reflectance_percent": {"450 nm": 59, "550 nm": 65, "633 nm": 65, "650 nm": 65}, "permittivity_at_633_nm": {"ε1": -9.8, "ε2": 21}, "interband_ε2": {"0.5 eV": 58, "0.75 eV": 27, "1 eV": 23, "1.25 eV": 24, "1.5 eV": 25, "2 eV": 20, "3 eV": 7.1, "5 eV": 5.8}, "plasmonic_quality_−ε1/ε2_at_633_nm": 0.46, "colour_CIELAB": {"L*": 84, "a*": -1, "b*": 5, "C*": 5}, "sunlight_absorbed_by_an_opaque_piece_percent": 36, "daylight_through_a_10_nm_film_percent": 25, "width_of_hyperbolic_range_eV": 0.0, "absorption_of_a_small_sphere_in_water_um2_per_um3": {"400 to 700 nm": 22, "700 to 1350 nm": 5.5}, "mean_interband_ε2_from_800_to_2500_nm": 28}, "structure": {"cell": {"a": 4.616, "c": 10.614}, "sites": [["Ba", "2g", 0, 0.5, 0.2494], ["Au", "1a", 0, 0, 0], ["Au", "2g", 0, 0.5, 0.6243], ["Zn", "1b", 0.5, 0.5, 0], ["Ga", "1c", 0.5, 0.5, 0.5], ["Ga", "1d", 0, 0, 0.5], ["Ga", "2g", 0, 0.5, 0.8767]], "relaxed_in": "r²SCAN", "starting_structure": "a calculated one from the Alexandria database"}, "ground_state": {"method": "r²SCAN", "program": "dft", "energy_above_hull_meV_per_atom": 32, "magnetic_order": "none"}, "notes_on_the_results": {"notes": ["The free electrons' plasma energy is 4.56 eV (5.0 across c and 3.6 along c). The plasmon is given for light polarised across c, where the crystal conducts best. With the transitions between bands, the lowest plasmon lies at 11.07 eV, where that polarisation's ε₁ rises through zero and ε₂, with the free electrons' part, is 1.1.", "For light polarised across c, the ε₂ of the transitions between bands is already over 1 at 0.3 eV, the lowest energy that is looked at, so no onset is given. A clear window, in which it stays under 1 just above the plasmon, is looked for only where the plasmon lies under 5 eV.", "At 633 nm, depending on the polarisation, it reflects 66% across c and 62% along c, a contrast of 4 points.", "The absorption of a small sphere of it in water has no strong, clear peak between 0.5 and 5 eV, but rises to 74 μm² per μm³ by 5 eV. The sphere's plasmon needs ε₁ near −3.5 and a small ε₂.", "From 3.16 eV to 4.15 eV, ε₁ is negative for one polarisation and positive for another, and that is the widest of several such stretches. But to count as hyperbolic it has to be larger in size than ε₂ in both, and no such range is 0.05 eV wide. Within that stretch it comes nearest at 4.00 eV, where ε is −2.5 + 5.9i across c and 1.7 + 8.1i along c."]}, "run_times": {"this_property": ["r²SCAN single point with independent-particle optics (10 atoms, 256 k-points, 128-point k-mesh for the optics, 148 bands, k·p interpolation between the k-points): 1.9 min on 4 vCPUs (AMD EPYC)."]}}